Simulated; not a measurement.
{"formula": "GaNbO4", "space_group": "Pnc2", "property": "electronic permittivity and Born charges", "method": {"name": "HSE06 perturbation theory, with the ions held, on the structure from r²SCAN", "program": "dft", "known_error": "In our tests of HSE06 on 19 crystals without moments, the electronic permittivity was typically 2% from the measured one, and at worst 35% too low."}, "notes": ["The indices and the reflectance, at normal incidence, hold well below the gap and above the vibrations, and the polarisability is by Clausius and Mossotti's relation. A single permittivity is a mean over directions, and the single index and the reflectance follow from the mean electronic permittivity. The principal indices are listed lowest first, and the birefringence is their spread.", "Tensors have x along a and y in the plane of a and b, and a Born tensor is that of the atom at its site's listed position, with a row for each direction of the field. An element's sites are numbered in the structure's order.", "The structure's stability wasn't tested in HSE06.", "The remaining notes are on the crystal's structure and ground state.", "In a wide-gap oxide of Ti, V, Nb, Ta, Mo or W, the gap in r²SCAN is typically 0 to 15% below the measured edge of absorption, by our tests."], "values": {"electronic_permittivity": 4.73, "refractive_index": 2.17, "principal_refractive_indices": [2.098, 2.185, 2.238], "birefringence": 0.139, "reflectance_below_the_gap": 0.137, "electronic_polarisability_Å3_per_formula_unit": 8.44, "electronic_permittivity_tensor": [[4.77, 0, 0], [0, 5.01, 0], [0, 0, 4.4]], "born_charges_e": [{"site": "Ga", "mean": 3.83, "tensor": [[4.5, 0.73, 0], [-0.17, 3.68, 0], [0, 0, 3.29]]}, {"site": "Nb", "mean": 6.31, "tensor": [[5.64, -0.53, 0], [0.35, 7.31, 0], [0, 0, 5.97]]}, {"site": "O1", "mean": -2.45, "tensor": [[-2.98, 0.95, -0.39], [1.12, -2.37, -0.09], [-0.3, -0.19, -2.02]]}, {"site": "O2", "mean": -2.61, "tensor": [[-2.1, -0.71, 0.18], [-0.89, -3.13, 1.56], [0.39, 1.46, -2.61]]}]}, "structure": {"cell": {"a": 4.913, "b": 4.657, "c": 5.58}, "sites": [["Ga", "2a", 0, 0, 0], ["Nb", "2b", 0.5, 0, 0.3658], ["O", "4c", 0.1809, 0.2295, 0.2783], ["O", "4c", 0.3248, 0.7241, 0.5569]], "relaxed_in": "r²SCAN", "starting_structure": "a calculated one from the Alexandria database"}, "ground_state": {"method": "r²SCAN", "program": "dft", "energy_above_hull_meV_per_atom": 22, "magnetic_order": "none"}, "notes_on_the_results": {"notes": ["The remaining notes are on the crystal's structure and ground state.", "The crystal lies 22 meV per atom above another structure of this formula, one from the Materials Project in space group C2/m."]}, "run_times": {"this_property": ["HSE06 single point (12 atoms, 24 k-points): 11 s on 16 vCPUs (AMD EPYC).", "HSE06 DFPT permittivity and Born charges with their ground state (12 atoms, 24 k-points, further k-points of its own for the field's response): 26 s on 16 vCPUs (AMD EPYC).", "Together these used 9.9 vCPU-minutes."]}}